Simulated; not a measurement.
{"formula": "Cs2ZrAg2Po4", "space_group": "C222", "property": "effective masses", "method": {"name": "r²SCAN+rVV10 without spin–orbit coupling or phonons, as the bare bands' conductivity masses, averaged over each edge's carriers at 300 K", "program": "The DFT code and BoltzTraP2 26.3.1", "known_error": "Without spin–orbit coupling, masses in compounds of Tl, Pb, Bi, Po or At can be far off, and in our tests on two lead chalcogenides were about four times the measured ones or more."}, "notes": ["A carrier's mass is the harmonic mean over directions.", "The distance to the next band is the least at one k-point, among the states within 0.1 eV of the edge.", "Spin–orbit coupling on its heavy atoms can change the masses markedly.", "Coordinates of k are in the reciprocal axes of the conventional cell.", "The remaining notes are on the crystal's structure and ground state.", "Nearly all the compounds of Po from which the hull is built are copies of like elements' compounds, so a missing competing phase is likelier than usual.", "Without spin–orbit coupling, the gap in r²SCAN+rVV10 of a compound of Pb, Bi or Po can be far wider than the real one, as it is in PbTe and Bi₂Te₃.", "With spin–orbit coupling a gap in r²SCAN+rVV10 is usually too narrow, so it needn't be nearer the real one than the gap without."], "values": {"electron_mass_mₑ": 0.7, "electron_masses_by_direction_mₑ": {"along a": 0.48, "along c": 0.74, "along b": 1.2}, "electron_density_of_states_mass_mₑ": 0.7, "effective_density_of_conduction_states_at_300_K_per_cm3": 1.5e+19, "conduction_bottom_at": "zone-boundary point k = (0, 1, 0)", "distance_to_the_next_conduction_band_eV": 0.48, "hole_mass_mₑ": 0.64, "hole_masses_by_direction_mₑ": {"along b": 0.39, "along c": 0.86, "along a": 1.1}, "hole_density_of_states_mass_mₑ": 0.68, "effective_density_of_valence_states_at_300_K_per_cm3": 1.4e+19, "valence_top_at": "zone-boundary point k = (0, 0, 0.5)", "distance_to_the_next_valence_band_eV": 0.54}, "structure": {"cell": {"a": 6.678, "b": 15.437, "c": 6.672}, "sites": [["Cs", "4k", 0.25, 0.25, 0.742], ["Zr", "2a", 0, 0, 0], ["Ag", "2b", 0, 0.5, 0], ["Ag", "2d", 0, 0, 0.5], ["Po", "8l", 0.2449, 0.1082, 0.2437]], "relaxed_in": "r²SCAN+rVV10", "starting_structure": "a calculated one, made by putting other elements into a structure from the Materials Project or the Crystallography Open Database, with its cell estimated from like compounds, by learned potentials and a fit to DFT's volumes"}, "ground_state": {"method": "r²SCAN+rVV10", "program": "dft", "energy_above_hull_meV_per_atom": 0, "magnetic_order": "none"}, "run_times": {"this_property": ["r²SCAN+rVV10 single point with band energies (9 atoms, 36 k-points, bands at 36 k-points): 99 s on 4 vCPUs (Intel Xeon).", "r²SCAN+rVV10 single point with band energies, 5 runs (9 atoms, 36 k-points): from 34 s (bands at 74 k-points) to 1.9 min (bands at 320 k-points) on 16 vCPUs, summing to 5.4 min.", "BoltzTraP2, band interpolation and Boltzmann transport (9 atoms, 4 bands, 519 irreducible k-points): 17 s on 4 vCPUs (AMD EPYC).", "Together these used 94 vCPU-minutes."]}}